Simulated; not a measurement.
{"formula": "LaCuTe2", "space_group": "P2/m", "property": "orbital make-up of the electronic states", "method": {"name": "r²SCAN+rVV10, with Löwdin's projections of the states", "program": "our DFT code", "known_error": "In our tests on 61 crystals, our DFT code and VASP agreed within 0.05 eV on a centre and 1 point on a share nine times in ten, but another choice of orbitals often changes a share by 10 to 60% of itself, and typically moves a centre by 0.1 eV, or by 0.3 for an early metal's d and 0.7 for a metal's p."}, "notes": ["Our DFT code projects the states on free atoms' orbitals, made orthogonal by Löwdin's method, and our own script averages over energy, so counts and shares are approximate.", "A shell's centre is the mean energy of the middle 80% of its filled states, over all its element's atoms, and its marks are the means around their 10% and 90% points. Its count includes its share of the bonds, so a formally empty shell has one too.", "Energies are from the valence-band top, and states are counted down to −12 eV, or −17 for La 5d, Te 5s and Te 5p. A shell may have gaps between its marks, so its centre is a mean and needn't be a level. Weight in a distant band can pull a mark far out, and the centre too.", "The shares of the highest filled and the lowest empty state are means over any states that are degenerate with them. Those within 0.3 eV can differ, since a flatter band nearby can outweigh that state.", "The rest of the states lies in shells that aren't named, such as most elements' outer s, or in no orbital, as between the atoms. Most metals' empty p shells aren't projected on, so their neighbours' counts and shares take in part of that weight.", "The d shell of La is wide enough to take in part of the neighbours' states, so its weight in the filled states can be too high.", "The f shell of La is empty in the free atom, so its count is mixed in from other states, and its weight in the filled states depends much on the projection.", "r²SCAN puts the empty f levels of La too low, so their share of the lowest empty states can be too high.", "These states are calculated without spin–orbit coupling, which would split Te 5p.", "The remaining notes are on the crystal's structure and ground state.", "r²SCAN+rVV10 puts Cu's and Ag's filled d levels too high, so such a compound's gap is typically 0.6 to 1.1 eV too narrow, and can close.", "With spin–orbit coupling a gap in r²SCAN+rVV10 is usually too narrow, so it needn't be nearer the real one than the gap without."], "structure": {"cell": {"a": 7.013, "b": 4.446, "c": 7.75, "beta": 90.03}, "sites": [["La", "1a", 0, 0, 0], ["La", "1f", 0, 0.5, 0.5], ["Cu", "2m", 0.346, 0, 0.666], ["Te", "2m", 0.2736, 0, 0.3337], ["Te", "2n", 0.2735, 0.5, 0.8329]], "relaxed_in": "r²SCAN+rVV10", "starting_structure": "a calculated one from the Alexandria database"}, "values": {"filled_shells": {"La 5d": {"electrons_per_atom": 2.0, "centre_eV": null, "lower_mark_eV": null, "upper_mark_eV": -0.9}, "La 4f": {"electrons_per_atom": 0.2, "centre_eV": -1.4, "lower_mark_eV": -4.3, "upper_mark_eV": -0.3}, "Cu 3d": {"electrons_per_atom": 9.8, "centre_eV": -2.28, "lower_mark_eV": -3.3, "upper_mark_eV": -1.1}, "Te 5s": {"electrons_per_atom": 1.7, "centre_eV": -10.89, "lower_mark_eV": -11.3, "upper_mark_eV": -9.0}, "Te 5p": {"electrons_per_atom": 4.6, "centre_eV": -2.48, "lower_mark_eV": -4.2, "upper_mark_eV": -0.8}}, "shares_within_0.3_eV_of_the_valence_band_top_percent": {"Te 5p": 62, "Cu 3d": 22, "La 4f": 8, "La 5d": 5, "Te 5s": 1, "the rest": 2}, "shares_within_0.3_eV_of_the_conduction_band_bottom_percent": {"La 5d": 71, "Te 5p": 13, "Cu 3d": 5, "La 4f": 3, "the rest": 8}, "shares_of_the_highest_filled_state_percent": {"Te 5p": 65, "Cu 3d": 22, "La 4f": 12, "the rest": 1}, "shares_of_the_lowest_empty_state_percent": {"La 5d": 81, "Te 5p": 8, "Cu 3d": 3, "the rest": 8}}, "ground_state": {"method": "r²SCAN+rVV10", "program": "our DFT code", "energy_above_hull_meV_per_atom": 102, "magnetic_order": "none"}, "notes_on_the_results": {"notes": ["Part of La 5d lies far down, among the s bands, which pull its lower mark down to −8.8 eV, and can pull its centre too, which comes out at −2.73 eV, so neither is given as a value.", "The remaining notes are on the crystal's structure and ground state.", "Another structure of this formula, one built by analogy with a form of LaCuSe₂, in space group P2_1/c, lies 57 meV per atom below the crystal."]}, "run_times": {"this_property": ["Our DFT code, r²SCAN+rVV10 single point with density of states (8 atoms, 112 k-points, 728-point k-mesh for the density of states): 54 s on 16 vCPUs (Intel Xeon)."]}}